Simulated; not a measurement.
{"formula": "LiTaO3", "space_group": "R3c", "property": "Raman spectrum", "method": {"name": "harmonic modes at Γ, from force constants, Born charges and Raman tensors by perturbation theory in r²SCAN, with Placzek's formula for a powder's areas at 532 nm and 300 K, off resonance", "program": "The DFT code, with our own scripts for the modes, their symmetries and their areas", "known_error": "In our tests on 40 insulators, half of 110 measured Raman lines were met within 1.4%, and nine in ten within 7%; the line of largest area was the one that is measured strongest in 8 of 10 crystals (whose spectra we took from memory), and no efficiency was set against a measured one."}, "notes": ["Strongest means of largest area. Widths aren't calculated, and a narrow line may stand taller.", "Polar modes are given at their transverse frequencies, with only the Raman area that is scattered near those. Their longitudinal and oblique waves scatter at other frequencies, and are left out of the lines, the total and the shares.", "Stability away from Γ wasn't calculated.", "The values leave out spin–orbit coupling.", "The remaining notes are on the crystal's structure and ground state.", "In a wide-gap oxide of Ti, V, Nb, Ta, Mo or W, the gap in r²SCAN is typically 0 to 15% below the measured edge of absorption, by our tests.", "With spin–orbit coupling a gap in r²SCAN is usually too narrow, so it needn't be nearer the real one than the gap without."], "caution": "Some of these results are doubtful; see the notes after them.", "values": {"lines_allowed_by_symmetry": 13, "strongest_line_cm-1": 597, "strongest_line_percent_of_area": 22, "strongest_line_efficiency_1e-9_per_cm_per_sr": 490, "total_efficiency_1e-9_per_cm_per_sr": 2200, "lines": [{"frequency_cm-1": 145, "symmetry": "E", "area_percent_of_strongest": 79, "kinetic_energy_and_motion": "Ta 55%, O 45%"}, {"frequency_cm-1": 204, "symmetry": "E", "area_percent_of_strongest": 22, "kinetic_energy_and_motion": "O 64%, Ta 26%"}, {"frequency_cm-1": 215, "symmetry": "A1", "area_percent_of_strongest": 81, "kinetic_energy_and_motion": "O 80%, Ta 16%"}, {"frequency_cm-1": 266, "symmetry": "A1", "area_percent_of_strongest": 18, "kinetic_energy_and_motion": "Li 91%; stretches Li–O"}, {"frequency_cm-1": 315, "symmetry": "E", "area_percent_of_strongest": 31, "kinetic_energy_and_motion": "O 52%, Ta 27%, Li 21%"}, {"frequency_cm-1": 383, "symmetry": "E", "area_percent_of_strongest": 25, "kinetic_energy_and_motion": "Li 87%; stretches Li–O"}, {"frequency_cm-1": 462, "symmetry": "E", "area_percent_of_strongest": 15, "kinetic_energy_and_motion": "O 98%"}, {"frequency_cm-1": 586, "symmetry": "E", "area_percent_of_strongest": 51, "kinetic_energy_and_motion": "O 98%; stretches Ta–O"}, {"frequency_cm-1": 597, "symmetry": "A1", "area_percent_of_strongest": 100, "kinetic_energy_and_motion": "O 98%; stretches Ta–O"}], "other_lines_cm-1": [256, 368, 368, 668], "optical_modes_by_where_symmetry_allows_them": {"Raman and infrared": "4A1 + 9E", "neither Raman nor infrared": "5A2"}, "mean_electronic_permittivity": 4.63}, "measured": ["Measured: electronic permittivity 4.53 (single crystal, along c, 300 K, infrared reflectivity fit).", "Measured: electronic permittivity 4.497 (single crystal, in the basal plane, 300 K, polarized infrared reflectivity)."], "structure": {"cell": {"a": 5.137, "c": 13.801}, "sites": [["Li", "6a", 0, 0, 0], ["Ta", "6a", 0, 0, 0.2169], ["O", "18b", 0.0472, 0.3437, 0.2857]], "relaxed_in": "r²SCAN", "starting_structure": "a measured one from the Crystallography Open Database"}, "ground_state": {"method": "r²SCAN", "program": "dft", "energy_above_hull_meV_per_atom": 0, "magnetic_order": "none"}, "notes_on_the_results": {"notes": ["Of the 13 lines, 9 are described in full. What is described has about 93% of the area, and takes in the 8 strongest.", "This crystal's measured lines, matched by symmetry and order, are as quoted by Satapathy et al. (arXiv:0805.3884).", "The line at 215 cm⁻¹ is 81% as strong as the strongest, so a small error could make them change places.", "The remaining notes are on the crystal's structure and ground state.", "Learned potentials relaxed some other structures of this formula and put them higher, and DFT didn't calculate them, so one may still be lower."]}, "run_times": {"this_property": ["r²SCAN DFPT Γ-point phonons, permittivity and Born charges with their ground state (10 atoms, 108 k-points, 144-point k-mesh for the field's response in a reduced basis): 72 s on 16 vCPUs (AMD EPYC).", "r²SCAN DFPT Raman tensors and χ⁽²⁾ with their ground state (10 atoms, 3×3×3 k-mesh, 6×6×6 k-mesh for the field's response in a reduced basis): 2.3 min on 16 vCPUs (AMD EPYC).", "Together these used 56 vCPU-minutes."]}}